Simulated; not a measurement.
{"formula": "Mn(SO4)F", "space_group": "P-1", "property": "refractive index and optical absorption", "method": {"name": "r²SCAN+U by independent particles, moved to HSE06's gap, without excitons, local fields, phonons or spin–orbit coupling", "program": "dft", "known_error": "We have no test on magnets, and in our tests on 54 other crystals with direct gaps over 1.2 eV, it missed the refractive index measured below the gap by 3% on average."}, "notes": ["The onsets share the error of HSE06's gap. In our tests on 44 magnetic insulators of 3d metals, HSE06 missed the measured gap, mostly an edge of absorption, by 0.7 eV on average, and was usually too wide.", "Coordinates of k are in the reciprocal axes of the conventional cell.", "The remaining notes are on the crystal's structure and ground state.", "In our tests on oxides, the gap in r²SCAN with a U missed measured ones by 0.5 eV on average, and was about as often too wide as too narrow.", "r²SCAN+U can choose the wrong magnetic order, or give one to a crystal that really has none."], "caution": "Some of these results are doubtful; see the notes after them.", "values": {"refractive_index_at_long_wavelengths": 1.81, "electronic_permittivity": 3.29, "refractive_index_at_589_nm": 1.9, "refractive_index_at_589_nm_by_polarisation": {"at 16° from b": 1.79, "at 48° from a": 1.88, "at 27° from c": 2.02}, "birefringence_at_long_wavelengths": 0.161, "birefringence_at_589_nm": 0.227, "abbe_number": 10, "onset_of_direct_absorption_at_1_per_μm_eV": 3.01, "onset_above_band_gap_eV": 0.09, "onset_of_direct_absorption_at_10_per_μm_eV": 3.52, "direct_absorption_at_589_nm_per_μm": 0, "efficiency_of_an_ideal_solar_cell_0.5_μm_thick_by_direct_absorption_percent": 4.3}, "structure": {"cell": {"a": 5.035, "b": 5.305, "c": 7.36, "alpha": 110.17, "beta": 109.55, "gamma": 92.02}, "sites": [["Mn", "1a", 0, 0, 0], ["Mn", "1h", 0.5, 0.5, 0.5], ["S", "2i", 0.1357, 0.4305, 0.7559], ["O", "2i", 0.1595, 0.2888, 0.8954], ["O", "2i", 0.1511, 0.6536, 0.4141], ["O", "2i", 0.2023, 0.73, 0.8685], ["O", "2i", 0.354, 0.3525, 0.6594], ["F", "2i", 0.3161, 0.1382, 0.2426]], "relaxed_in": "r²SCAN+U (U = 1.7 eV on Mn)", "starting_structure": "a guess, made by putting other elements into another crystal's structure, and relaxing or resizing it with learned potentials"}, "ground_state": {"method": "r²SCAN+U", "program": "dft", "energy_above_hull_meV_per_atom": 0, "magnetic_order": "ferromagnetic"}, "notes_on_the_results": {"notes": ["Every transition is moved up by 1.57 eV, which makes the least direct gap 3.00 eV, as in HSE06. The band gap in HSE06 is 2.92 eV, and without phonons nothing is absorbed between the two.", "The transition across r²SCAN+U's least direct gap, at a point near k = (0.54, 0.39, −0.4), is weak: its Kane energy 2|p|²/m is 0.01 eV, as a mean over polarisations. No transition at that point up to 3.0 eV higher has a mean Kane energy of 1 eV.", "Some polarisation reaches 1 per μm at 3.00 eV, and at 3.58 eV all of them do, a spread of 0.57 eV. The first polarisation lies at 36° from c and the last at 43° from a, 79° apart.", "Up to 10 eV, the mean ε₂, smoothed by 0.1 eV, has peaks of 3.7 at 3.9 eV, 0.77 at 5.6 eV, 1.8 at 6.5 eV and 1.8 at 8.4 eV.", "Sunlight (AM1.5G) offers 2.3 mA/cm² above the band gap of 2.92 eV, of which a film 500 nm thick on a mirror, with no reflection at its front, absorbs 1.8 by direct transitions. With only the radiative loss of a perfect absorber with that gap, a film's efficiency would be 4.3%. That is as uncertain as the absorption near the edge.", "The shift exceeds the gap that it corrects, so the strength of the absorption near the edge is uncertain. Where that absorption is strong, the index is uncertain too, even at long wavelengths. In a magnet one shift for all transitions is crude, and those within an ion's own shell, which colour many such crystals, are missing.", "The remaining notes are on the crystal's structure and ground state.", "The crystal's relaxation moved far from the starting structure."]}, "run_times": {"this_property": ["HSE06 single point with band energies (14 atoms, 48 k-points, bands at 9 k-points, spin-polarised): 34 s on 16 vCPUs (AMD EPYC).", "r²SCAN+U single point with independent-particle optics (14 atoms, 384 k-points, 105 bands, k·p interpolation between the k-points, spin-polarised): 84 s on 16 vCPUs (AMD EPYC).", "r²SCAN+U single point with independent-particle optics (14 atoms, 384 k-points, 1 k-point for the optics, 29 empty bands, spin-polarised): 52 s on 16 vCPUs (AMD EPYC).", "Together these used 45 vCPU-minutes."]}}